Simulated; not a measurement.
{"series": "RhHCl2* → RhCl2* + H*, on the clean faces of conductors", "what_changes": "the face", "about": "These values are gathered from the members' own records, and the series may have further members that aren't given here. A pair of members is compared in the methods that have both. The methods disagree on it if two put it in opposite orders, each by more than any stated margin, and it's otherwise too close to tell if one is within that margin. Signs are counted likewise. A percentage is null where the mean size is within the margin. Agreement between methods doesn't show that they're right.", "quantities": [{"quantity": "the reaction's energy, in eV", "methods_and_checks": ["Plane-wave PAW DFT. rev-vdW-DF2 made the structures and vibrations, from starts that learned potentials proposed, and r²SCAN+rVV10, optB88-vdW and RPBE are single points on those structures. optB88-vdW is close kin to rev-vdW-DF2, so their agreement shows little, and RPBE has no dispersion, so it binds large fragments too weakly. A star marks what is adsorbed. Each fragment is alone in its cell on a clean face, where a film that grows is crowded and rough. Energies are electronic, with no zero-point energy unless they say so. Against 9 binding energies of H, O and small molecules on Ru, Rh and Ir, derived from measurements, the mean absolute error was 0.33 eV (29% of the mean size) in rev-vdW-DF2, 0.49 (43%) in r²SCAN+rVV10, 0.33 (29%) in optB88-vdW and 0.29 (25%) in RPBE. In rev-vdW-DF2, all of them were too strong. RPBE's error is mostly that of NH₃ and two alkanes, which it binds too weakly or not at all. In rev-vdW-DF2, 7 differences between them of over 0.2 eV (0.61 on average) were 25% off, and 100% had the right sign. So rev-vdW-DF2 missed our pass mark (0.2 eV and 25%, with differences under 50% off and 85% right in sign). Trends between faces are barely tested. No measured case had a halogen, a precursor or a large ligand, or was on Mo or a compound. In all 26 whole reactions that were checked against tabulated enthalpies (of metal halides, carbonyls and RuO₄), all four methods put the way from the gaseous precursor to the film too far uphill, by a mean 1.6 to 1.9 eV a molecule (47% to 57% of the mean size). Their spread doesn't show this error, and how it's shared among the steps is unknown."], "members": [{"member": "Rh(111)", "rev-vdW-DF2": -0.14, "r²SCAN+rVV10": -0.18, "optB88-vdW": -0.14, "RPBE": -0.1}, {"member": "RhAl(110)", "rev-vdW-DF2": -0.31, "r²SCAN+rVV10": -0.33, "optB88-vdW": -0.29, "RPBE": -0.39}], "agreement": {"margin": 0.05, "all methods but RPBE": {"on_each_member's_sign": {"agree": 2, "disagree": 0}, "on_each_pair's_order": {"agree": 1, "disagree": 0}}, "all methods": {"on_each_member's_sign": {"agree": 2, "disagree": 0}, "on_each_pair's_order": {"agree": 1, "disagree": 0}}, "r²SCAN+rVV10 against rev-vdW-DF2": {"on_each_member's_sign": {"agree": 2, "disagree": 0}, "on_each_pair's_order": {"agree": 1, "disagree": 0}, "mean_difference": -0.03, "mean_absolute_difference_as_percent_of_the_mean_size": 13.3, "mean_absolute_difference_in_changes_between_members_as_percent_of_their_mean_size": 11.8}, "optB88-vdW against rev-vdW-DF2": {"on_each_member's_sign": {"agree": 2, "disagree": 0}, "on_each_pair's_order": {"agree": 1, "disagree": 0}, "mean_difference": 0.01, "mean_absolute_difference_as_percent_of_the_mean_size": 4.4, "mean_absolute_difference_in_changes_between_members_as_percent_of_their_mean_size": 11.8}, "RPBE against rev-vdW-DF2": {"on_each_member's_sign": {"agree": 2, "disagree": 0}, "on_each_pair's_order": {"agree": 1, "disagree": 0}, "mean_difference": -0.02, "mean_absolute_difference_as_percent_of_the_mean_size": 26.7, "mean_absolute_difference_in_changes_between_members_as_percent_of_their_mean_size": 70.6}}}, {"quantity": "the barrier, as the rise from the reactants to the highest of them, the top and the products, in eV", "methods_and_checks": ["Plane-wave PAW DFT. rev-vdW-DF2 made the structures and vibrations, from starts that learned potentials proposed, and r²SCAN+rVV10, optB88-vdW and RPBE are single points on those structures. optB88-vdW is close kin to rev-vdW-DF2, so their agreement shows little, and RPBE has no dispersion, so it binds large fragments too weakly. A star marks what is adsorbed. Each fragment is alone in its cell on a clean face, where a film that grows is crowded and rough. Energies are electronic, with no zero-point energy unless they say so. Against 15 barriers of small molecules on Ru, Rh, Ir and NiAl, derived from measurements (three are those of functionals that match molecular beams, one of them RPBE), the mean absolute error was 0.41 eV (46% of the mean size) in rev-vdW-DF2, 0.50 (55%) in r²SCAN+rVV10, 0.35 (39%) in optB88-vdW and 0.16 (18%) in RPBE. On average rev-vdW-DF2 put the 7 from the gas 0.56 eV (77%) too low, the 5 splittings on the surface 0.29 eV (31%) too low and the 3 recombinations 0.28 eV (22%) too high. In rev-vdW-DF2, 29 differences between them of over 0.2 eV (0.87 on average) were 58% off, and 86% had the right sign. So rev-vdW-DF2 missed our pass mark (0.2 eV and 25%, with differences under 50% off and 85% right in sign). RPBE met it. Trends between faces are barely tested. No measured case had a halogen, a precursor or a large ligand, or was on Mo or a silicide. In all 26 whole reactions that were checked against tabulated enthalpies (of metal halides, carbonyls and RuO₄), all four methods put the way from the gaseous precursor to the film too far uphill, by a mean 1.6 to 1.9 eV a molecule (47% to 57% of the mean size). Their spread doesn't show this error, and how it's shared among the steps is unknown."], "members": [{"member": "Rh(111)", "rev-vdW-DF2": 0.01, "r²SCAN+rVV10": 0.02, "optB88-vdW": 0.01, "RPBE": 0.02}, {"member": "RhAl(110)", "rev-vdW-DF2": 0.28, "r²SCAN+rVV10": 0.27, "optB88-vdW": 0.33, "RPBE": 0.24}], "agreement": {"margin": 0.05, "all methods but RPBE": {"on_each_member's_sign": {"agree": 1, "disagree": 0, "too_close_to_tell": 1}, "on_each_pair's_order": {"agree": 1, "disagree": 0}}, "all methods": {"on_each_member's_sign": {"agree": 1, "disagree": 0, "too_close_to_tell": 1}, "on_each_pair's_order": {"agree": 1, "disagree": 0}}, "r²SCAN+rVV10 against rev-vdW-DF2": {"on_each_member's_sign": {"agree": 1, "disagree": 0, "too_close_to_tell": 1}, "on_each_pair's_order": {"agree": 1, "disagree": 0}, "mean_difference": 0.0, "mean_absolute_difference_as_percent_of_the_mean_size": 6.9, "mean_absolute_difference_in_changes_between_members_as_percent_of_their_mean_size": 7.4}, "optB88-vdW against rev-vdW-DF2": {"on_each_member's_sign": {"agree": 1, "disagree": 0, "too_close_to_tell": 1}, "on_each_pair's_order": {"agree": 1, "disagree": 0}, "mean_difference": 0.025, "mean_absolute_difference_as_percent_of_the_mean_size": 17.2, "mean_absolute_difference_in_changes_between_members_as_percent_of_their_mean_size": 18.5}, "RPBE against rev-vdW-DF2": {"on_each_member's_sign": {"agree": 1, "disagree": 0, "too_close_to_tell": 1}, "on_each_pair's_order": {"agree": 1, "disagree": 0}, "mean_difference": -0.015, "mean_absolute_difference_as_percent_of_the_mean_size": 17.2, "mean_absolute_difference_in_changes_between_members_as_percent_of_their_mean_size": 18.5}}}]}